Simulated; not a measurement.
{"formula": "Ga2S3", "space_group": "Imm2", "property": "point defect", "of": {"defect": "N on S's site", "site": ["S", "4d", 0, 0.3337, 0.236]}, "method": {"name": "r²SCAN supercell at one k-point, searched from several starting structures in PBEsol, corrected for its size, and set against HSE06's band edges", "program": "VASP 6.6.1, with our DFT code for the band edges and the permittivity, and pydefect 0.10.1 for the correction", "known_error": "Twenty-four acceptors' levels were 0.26 eV from measured ones on average, and mostly too deep, and localised holes were up to 0.8 eV too deep; formation energies were 0.5 eV off for Schottky and Frenkel pairs, nearly all in halides, and a like calculation of neutral oxygen vacancies was 0.8 eV off."}, "notes": ["Charges from +1 to −1 were calculated, in a supercell of 50 atoms whose images lie 11.1 Å apart. There, at one mean-value k-point, away from Γ, VASP relaxed nine defect structures with PBEsol, and then, with r²SCAN, the best at each charge that the defect held. A relaxation stops, often at its first step in the second functional, once it is predicted to gain under 4 meV more in the first or 8 meV in the second, and that gain is counted. One that runs out of steps may have up to 50 meV left. The size correction (after Kumagai and Oba) uses a static permittivity of 7.8 to 11.1 by axis. Of two sites it is on the one that is lowest at a charge of −1, by 1.30 eV in PBEsol. Its other charges were started only there, and on another site its levels may differ.", "N₂ is taken as no richer than at 1000 K and 1 bar, and all else is at 0 K.", "The remaining notes are on the crystal's structure and ground state.", "The gap in r²SCAN is typically 20 to 30% too narrow, by our tests."], "caution": "Some of these results are doubtful; see the notes after them.", "structure": {"cell": {"a": 3.677, "b": 11.139, "c": 5.365}, "sites": [["Ga", "4d", 0, 0.1592, 0], ["S", "2a", 0, 0, 0.2434], ["S", "4d", 0, 0.3337, 0.236]], "relaxed_in": "r²SCAN", "starting_structure": "a calculated one from the Alexandria database"}, "values": {"host_band_gap_eV": 2.58, "stable_charges": [0, -1], "further_charges_may_be_stable": true, "transition_levels": [{"charges": "0/-1", "above_valence_band_eV": 0.65, "below_conduction_band_eV": 1.94, "kind": "hole localised at the defect"}], "formation_energy_with_fermi_level_at_valence_band_top_eV": {"0": 1.99, "-1": 2.64}, "formation_energy_with_fermi_level_in_mid_gap_eV": 1.35, "growth_for_these_energies": {"favours_the_defect": "most", "chemical_potentials_from_elements_at_0_K_eV": {"N": -1.03, "S": -0.94}, "in_equilibrium_with": ["N₂ gas at 1000 K and 1 bar", "solid GaS from the Materials Project"]}, "unpaired_electrons": {"0": 1, "-1": 0}, "capture_of_a_carrier": {"charge_before": 0, "captures": "electron", "zero_phonon_line_eV": 1.94, "relaxation_energy_eV": 0.7, "mean_phonon_energy_meV": 31, "huang_rhys_factor": 22.4, "classical_barrier_to_nonradiative_capture_eV": 0.55, "emission_peak_if_radiative_eV": 1.24, "emission_width_at_300_K_eV": 0.47}}, "ground_state": {"method": "r²SCAN", "program": "our DFT code", "energy_above_hull_meV_per_atom": 0, "magnetic_order": "none"}, "notes_on_the_results": {"notes": ["Aligned by the mean electrostatic potential, HSE06's valence-band top lies 0.43 eV below r²SCAN's, and its conduction-band bottom 0.20 eV above r²SCAN's, whose gap is 1.95 eV with the supercell's settings. Unless it is said below, a deep level stays put while those edges move, so its depth changes by that edge's shift.", "At the level (0/−1) the hole is localised on a pair of S that were 3.64 Å apart. Its energy is taken from the orbital that it empties, in the distorted cell with that orbital filled, since r²SCAN would spread it out, and moves with the valence-band top from r²SCAN to HSE06. It isn't known whether the defect can turn positive, since no starting structure put a second hole into the first one's distortion.", "At a charge of −1, it has 3 Ga at 1.88 Å, where S had 3 Ga at 2.32 Å, and lies 0.4 Å off the site. At a charge of 0 the defect has the localised hole. It is shared by two S, which close from 3.64 to 3.01 Å and hold 41% of its orbital each.", "At a charge of 0 the defect can capture an electron from the conduction-band bottom, which frees 1.94 eV. The atoms then move, by 3.8 amu^½ Å in mass-weighted distance, and give 0.70 eV to phonons, so the emission peaks at 1.24 eV. Of that relaxation, 0.14 eV is the correction for the cell's size, mostly for the ions' polarisation beyond it. The motion and its forces are only those within the cell. By the forces that set off that motion, the phonons' mean energy is 31 meV, and so the Huang–Rhys factor is 22. That makes the band 0.35 eV wide at half its height in the cold, and 0.47 eV at 300 K. The two states' parabolas cross 0.55 eV up, which is the classical barrier to capture without light. Any error in HSE06's gap passes into these energies. Stiff modes rule the phonons' mean energy, so the Huang–Rhys factor is a lower bound. In our tests in GaN, this method's emission peaks were 0.15 to 0.9 eV too low.", "Only the nearest neighbours are listed, so longer bonds may be left out. HSE06 often makes so wide a gap too narrow, by a few tenths of an eV or, in the widest, by over 2 eV, so levels may lie further from one edge or both than is given, and one just inside the true gap may be missed. The edges' error also passes into the formation energies of charged states, and of those with a shallow or localised carrier.", "Another form of this crystal is 3 meV per atom lower, so this one may be unstable to a distortion that this supercell can't hold."]}, "run_times": {"this_property": ["Our DFT code, r²SCAN single point (5 atoms, 72 k-points): 5 s on 4 vCPUs (AMD EPYC).", "Our DFT code, HSE06 single point with band energies (5 atoms, 72 k-points, bands at 2 k-points): 21 s on 16 vCPUs (AMD EPYC).", "Our DFT code, r²SCAN single point with band energies (5 atoms, 243 k-points, bands at 4 k-points): 7 s on 4 vCPUs (AMD EPYC).", "Our DFT code, r²SCAN DFPT Γ-point phonons, permittivity and Born charges with their ground state (5 atoms, 128 k-points, further k-points of its own for the field's response): 19 s on 16 vCPUs (AMD EPYC).", "pydefect, finite-size charge corrections, 18 runs: 2 to 3 s each on 4 vCPUs, summing to 47 s.", "Its runs, timed or not, include those on the perfect crystal, and any on an element, but not those behind its hull of competing phases."]}}